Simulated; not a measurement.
{"formula": "CoPt5Cu4", "space_group": "P4/mmm", "property": "plasma frequency and Fermi velocity", "method": {"name": "r²SCAN", "program": "The DFT code and BoltzTraP2 26.3.1", "known_error": "In our tests on 28 metals, its plasma frequencies missed the measured ones by 13% in the median and were mostly too high, most of all in the magnets Fe and FeSn, at 1.7 and 2.6 times the measured."}, "notes": ["BoltzTraP2 interpolated the bands from 972 irreducible k-points. The sums over the Fermi surface are at 300 K, without spin–orbit coupling. The plasma frequency is Drude's, unscreened. All electrons are taken to have one mean free path λ, which isn't calculated. Correlations that make electrons heavier are left out.", "These are the figures of the magnetic order that is given, and can change much with that order.", "The remaining notes are on the crystal's structure and ground state.", "r²SCAN puts the magnetic metals Cr, Fe and Co too low in energy beside many of their compounds, so one that has been made can seem unstable, most of all where that element is among its competing phases.", "r²SCAN can give a metal moments that are too large, or that the real one lacks, and can choose the wrong order."], "caution": "The crystal's structure or ground state is in some doubt; see the notes after the results.", "structure": {"cell": {"a": 2.738, "c": 17.947}, "sites": [["Co", "1a", 0, 0, 0], ["Pt", "1d", 0.5, 0.5, 0.5], ["Pt", "2h", 0.5, 0.5, 0.0991], ["Pt", "2h", 0.5, 0.5, 0.3001], ["Cu", "2g", 0, 0, 0.2008], ["Cu", "2g", 0, 0, 0.4001]], "relaxed_in": "r²SCAN", "starting_structure": "a calculated one from the Alexandria database"}, "values": {"plasma_frequency_eV": 6.31, "rms_fermi_velocity_1e5_m_per_s": 5.73, "resistivity_times_mean_free_path_1e-16_ohm_m2": 8.06, "lowest_plasma_frequency_eV": 4.93, "highest_plasma_frequency_eV": 6.9, "resistivity_times_mean_free_path_along_best_axis_1e-16_ohm_m2": 6.48, "resistivity_times_mean_free_path_along_worst_axis_1e-16_ohm_m2": 15.7, "spin_polarisation_of_current_percent": 24}, "ground_state": {"method": "r²SCAN", "program": "dft", "energy_above_hull_meV_per_atom": 18, "magnetic_order": "ferromagnetic", "kind_of_order_is_decided_in_this_method": false}, "notes_on_the_results": {"notes": ["The plasma frequency is 6.90 eV in the ab plane and 4.93 along c, with a root mean square of 6.31.", "The resistivity times λ is 6.48 × 10⁻¹⁶ Ω m² in the ab plane and 15.7 along c, with a harmonic mean of 8.06.", "The mean plasma frequency is 4.97 eV for the majority spin and 3.89 eV for the minority spin, which add in squares. In these sums the two spins have 0.23 and 0.40 states per eV and atom, with root-mean-square velocities of 7.47 and 4.43 × 10⁵ m/s. With one relaxation time, the current's spin polarisation is 24%, in favour of the majority spin.", "The remaining notes are on the crystal's structure and ground state.", "The magnetic order is undecided, since the lowest states are too close to rank with confidence."]}, "run_times": {"this_property": ["r²SCAN single point with band energies, 10 runs (10 atoms, 676 k-points, spin-polarised): from 27 s (bands at 77 k-points) to 46 s (bands at 320 k-points) on 16 vCPUs (AMD EPYC), summing to 5.8 min.", "BoltzTraP2, band interpolation and Boltzmann transport, 4 runs (10 atoms, 34 bands): from 36 s (420 irreducible k-points) to 47 s (972 irreducible k-points) on 4 vCPUs (AMD EPYC), summing to 2.6 min.", "Together these used 1.7 vCPU-hours."]}}